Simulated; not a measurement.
{"property": "hyperfine couplings of a paramagnetic defect, as ESR and ENDOR would see them", "host": "4H-SiC", "formula": "SiC", "defect": "S on a site of C next to a vacancy of Si", "symbol": "S_C–v_Si", "charge": 1, "spin_S": "3/2", "lies_on": "the hexagonal site of Si and the quasi-cubic site of C", "method": "Every coupling is calculated by DFT, and not measured, in the plane-wave PAW program VASP 6.6.1 (a patched build), with the tensors as in Szász, Hornos, Marsman and Gali (Phys. Rev. B 88, 075202). Each is under its method's name: the screened hybrid HSE06; DD-PBE0, an unscreened hybrid with a share of 1/ε∞ = 0.151 of exact exchange (with ε∞ from r²SCAN in our DFT code); the meta-GGA r²SCAN; or the GGA PBEsol. With less exact exchange a trapped carrier tends to spread further. The cell has 160 sites, on r²SCAN's lattice from our DFT code, with the Γ point alone, a cutoff of 400 eV and the PAW files C, S_GW and Si_GW. The starting structure and the spin came from an earlier search over sites, shapes and spins, in r²SCAN and HSE06 in our DFT code. HSE06 relaxed it at that spin, aiming at forces under 0.05 eV/Å. Each method was then made self-consistent at that one structure and spin, from HSE06's orbitals. To show the one k-point's error, which is probably smaller in the hybrids, PBEsol was also run on a 2×2×2 Monkhorst–Pack mesh. The contact term includes VASP's perturbative term for the core's polarisation at C, which VASP finds with a GGA's potential in every method. It leaves out the frozen core's polarisation at S and Si. The calculation is scalar-relativistic, with no spin–orbit coupling, and so has no g shift and no orbital term. It has no vibrations either. Nuclear spins, moments and abundances are from EasySpin's table, after Stone (IAEA INDC(NDS)-0658 and 0650).", "lab_check": "For nuclei other than transition-metal guests' own, the method passed its check against 73 measured couplings of 45 centres: HSE06's median error in a coupling's size was 7%, with 65 within 30%. DD-PBE0's was 7%, r²SCAN's 10% and PBEsol's 19%. HSE06's median error in 16 measured quadrupole couplings' sizes was 8%, and 58 of 71 centres had the point group of their source's model. Signs weren't checked, and many of the measured values were read from abstracts or from others' tables. Another 8 measured centres have no finished calculation.", "known_error": "In tests in HSE06 on a few centres, the largest coupling of the atom with the most spin changed by up to 7% in a cell twice as large (5 centres, in SiC, AlN, Si₃N₄ and HfO₂), by up to 3% with a higher cutoff and finer grids (9 centres), and by under 1% when relaxed further (10). In the first two of those tests, weaker couplings changed by up to 11% and 6%. All of those were at the Γ point. For five more centres in smaller cells of InGaZnO₄, In₂O₃ and ZnO, three of them at a mean-value point, the higher cutoff and finer grids changed none by over 4%. In narrower gaps the spin reaches further, and the errors are larger: for Se⁺ in Si, in PBEsol, 512 sites on a mesh changed the nearest Si's coupling by about 20%, and a weaker one by over a factor of two. Each PAW file was tested on a few small radicals or free ions, against all-electron X2C in PySCF in the same functional, with the coupling's operator by our own code. Each isotope below has VASP's error in a for the worst test with s-like spin, and for the worst with pure p or d spin, whose a comes from polarisation alone, where there was such a test. Those errors are percentages of the all-electron HSE06 value, and a positive one lies on the side away from zero. With p or d spin, much of r²SCAN's and PBEsol's difference from HSE06 in a is this error in the core's treatment, so b and the atoms' spins compare the functionals more fairly. The field gradients weren't tested in that way. Quadrupole couplings of B, Zn, Ga, Ge and In may be somewhat off. Searching 61 defects again, with three times the random moves, found a lower state at 7 of their 183 stable charges (4%).", "definitions": "Couplings are for H = S·A·I, with the state's whole spin S, and include the sign of the isotope's magnetic moment. The isotropic part a is the contact term. The axial part b is half of the dipolar principal value of largest size, so an axial tensor has a + 2b along its axis and a − b across it. At g = 2, 28.0 MHz splits a line by 1 mT. Vzz is the electric field gradient's principal value of largest size, and η is |Vxx − Vyy|/|Vzz|. In the methods other than HSE06, b and Vzz are from the principal values whose axes lie nearest to HSE06's. An atom's spin is the net spin, in electrons, of all the space that is nearer to it than to any other atom, so a vacancy's is shared among its neighbours. The parts by angular momentum are those within its PAW sphere, which misses much of a diffuse orbital and can take in some of a neighbour's. Places are in Å from the defect's middle. They and the axes are in the Cartesian frame of the primitive cell below. A small v is a vacancy.", "notes": ["The search's lowest state has opposed spins, whose couplings one determinant can't give, so the state with those spins parallel is given by our choice.", "Another state, with Sz = 1/2, was relaxed too, and in HSE06 lies 0.02 eV below this one, which is too close to tell which is the ground state. That one has opposed spins, and so is a mixture of spin states, whose own energies usually lie further apart."], "structure_in_HSE06": {"in_words": "One S lies 0.32 Å from a 4-fold site of C, with 3 Si at 2.19 to 2.20 Å. A 4-fold site of Si is empty, 1.57 Å from the S.", "atoms_as_element_x_y_z_spin": ["S 0.64 -0.37 -0.27 0.10", "C -0.63 2.36 -0.44 0.74", "C -2.36 -0.64 -0.44 0.74", "C -0.63 0.36 2.40 0.75", "Si 0.88 -2.46 0.34 0.01", "Si 2.57 0.47 0.34 0.01", "Si 0.88 -0.51 -2.46 0.01"]}, "spin_on_all_atoms_by_element": {"HSE06": {"C": 2.73, "S": 0.1, "Si": 0.18}, "DD-PBE0": {"C": 2.7, "S": 0.1, "Si": 0.2}, "r²SCAN": {"C": 2.75, "S": 0.1, "Si": 0.15}, "PBEsol": {"C": 2.63, "S": 0.12, "Si": 0.25}, "PBEsol on the mesh": {"C": 2.63, "S": 0.11, "Si": 0.26}}, "isotopes": {"³³S": {"I": "3/2", "γ/2π_MHz/T": 3.272, "Q_barn": -0.0678, "natural_abundance_percent": 0.76, "tests_on_radicals": {"with s-like spin": {"all_electron_a_in_HSE06_MHz": 230, "VASP's_error_percent": {"HSE06": 1, "r²SCAN": -3, "PBEsol": 3}}, "with pure p spin": {"all_electron_a_in_HSE06_MHz": 34.3, "VASP's_error_percent": {"HSE06": -1, "r²SCAN": -18, "PBEsol": 18}}, "VASP's_error_in_b_in_HSE06_percent": 0}}, "¹³C": {"I": "1/2", "γ/2π_MHz/T": 10.708, "natural_abundance_percent": 1.07, "tests_on_radicals": {"with s-like spin": {"all_electron_a_in_HSE06_MHz": 288, "VASP's_error_percent": {"HSE06": 1, "r²SCAN": 9, "PBEsol": 5}}, "with pure p spin": {"all_electron_a_in_HSE06_MHz": 83.2, "VASP's_error_percent": {"HSE06": 5, "r²SCAN": 40, "PBEsol": 19}}, "VASP's_error_in_b_in_HSE06_percent": 3}}, "²⁹Si": {"I": "1/2", "γ/2π_MHz/T": -8.465, "natural_abundance_percent": 4.6832, "tests_on_radicals": {"with s-like spin": {"all_electron_a_in_HSE06_MHz": -416, "VASP's_error_percent": {"HSE06": 1, "r²SCAN": -5, "PBEsol": 2}}, "with pure p spin": {"all_electron_a_in_HSE06_MHz": -145, "VASP's_error_percent": {"HSE06": 3, "r²SCAN": -15, "PBEsol": 8}}, "VASP's_error_in_b_in_HSE06_percent": -1}}}, "about_the_shells": "No symmetry was imposed on the runs. The approximate point group has those of the crystal's operations that keep the nearby atoms within 0.07 Å (0.2 Å in a flexible network, if its bonds match), and the main spins and their couplings within 15%, in HSE06 or on a mesh if one was run. Spins and tensors are averaged over it, since the supercell and its k-point often have less symmetry than the defect. Where they split like nuclei by more than that, the group found is too low. A shell is the nuclei of one element that lie about as far from the defect's middle and whose principal values match within about 5% of the largest, by symmetry or by chance. Its values are their mean, and its place, neighbours and axis are those of one of them. Only the defect's own atoms, those with the most spin and the most strongly coupled are given, and none that lies nearly as close to the defect's image in the next cell. The values are for one frozen structure, whose spin can be gathered on fewer atoms than ESR finds. A real centre that hops or tunnels between like distortions shows their average, and one on another of the host's sites may differ.", "approximate_point_group": "Cs", "shells": [{"nucleus": "³³S", "count": 1, "role": "the defect's own", "place_Å": "0.64 -0.37 -0.27", "from_the_nearest_atom_with_the_most_spin_Å": 3.01, "neighbours": "3 Si at 2.19 to 2.20 Å", "spin_on_each_atom": {"HSE06": 0.098, "DD-PBE0": 0.103, "r²SCAN": 0.101, "PBEsol": 0.12, "PBEsol on the mesh": 0.11}, "spin_in_its_sphere_in_HSE06": {"s": 0.016, "p": 0.046, "d": 0.007}, "isotropic_a_MHz": {"HSE06": 27.8, "DD-PBE0": 27.2, "r²SCAN": 30.0, "PBEsol": 26.5, "PBEsol on the mesh": 28.1}, "axial_b_MHz": {"HSE06": 2.42, "DD-PBE0": 2.53, "r²SCAN": 2.52, "PBEsol": 2.88, "PBEsol on the mesh": 2.49}, "principal_values_in_HSE06_MHz": [32.6, 25.5, 25.3], "axis_of_b_in_HSE06": "0.83 -0.48 -0.28", "quadrupole_coupling_eQVzz/h_MHz": {"HSE06": 7.65, "DD-PBE0": 7.24, "r²SCAN": 7.2, "PBEsol": 5.89, "PBEsol on the mesh": 6.04}, "η_in_HSE06": 0.02}, {"nucleus": "¹³C", "count": 3, "role": "the one with the most spin in HSE06", "place_Å": "-2.36 -0.64 -0.44", "neighbours": "3 Si at 1.84 to 1.85 Å", "spin_on_each_atom": {"HSE06": 0.745, "DD-PBE0": 0.724, "r²SCAN": 0.739, "PBEsol": 0.661, "PBEsol on the mesh": 0.666}, "spin_in_its_sphere_in_HSE06": {"s": 0.027, "p": 0.362}, "isotropic_a_MHz": {"HSE06": 34.6, "DD-PBE0": 31.8, "r²SCAN": 52.0, "PBEsol": 27.0, "PBEsol on the mesh": 27.5}, "core's_part_of_a_in_HSE06_MHz": -24.4, "axial_b_MHz": {"HSE06": 21.2, "DD-PBE0": 20.8, "r²SCAN": 21.6, "PBEsol": 18.7, "PBEsol on the mesh": 18.8}, "principal_values_in_HSE06_MHz": [77.0, 13.4, 13.3], "axis_of_b_in_HSE06": "0.83 0.46 0.32"}, {"nucleus": "²⁹Si", "count": 1, "place_Å": "0.93 -0.54 2.81", "from_the_nearest_atom_with_the_most_spin_Å": 1.84, "neighbours": "4 C at 1.84 to 1.89 Å", "spin_on_each_atom": {"HSE06": 0.01, "DD-PBE0": 0.011, "r²SCAN": 0.006, "PBEsol": 0.015, "PBEsol on the mesh": 0.015}, "spin_in_its_sphere_in_HSE06": {"s": -0.004, "p": -0.008, "d": 0.012}, "isotropic_a_MHz": {"HSE06": 11.2, "DD-PBE0": 10.3, "r²SCAN": 11.4, "PBEsol": 8.38, "PBEsol on the mesh": 8.51}, "axial_b_MHz": {"HSE06": 0.26, "DD-PBE0": 0.23, "r²SCAN": 0.23, "PBEsol": 0.13, "PBEsol on the mesh": 0.15}, "principal_values_in_HSE06_MHz": [11.7, 11.2, 10.7]}, {"nucleus": "²⁹Si", "count": 4, "place_Å": "0.92 3.06 0.28", "from_the_nearest_atom_with_the_most_spin_Å": 1.84, "neighbours": "4 C at 1.84 to 1.89 Å", "spin_on_each_atom": {"HSE06": 0.009, "DD-PBE0": 0.011, "r²SCAN": 0.006, "PBEsol": 0.014, "PBEsol on the mesh": 0.014}, "spin_in_its_sphere_in_HSE06": {"s": -0.004, "p": -0.008, "d": 0.011}, "isotropic_a_MHz": {"HSE06": 10.8, "DD-PBE0": 9.92, "r²SCAN": 10.9, "PBEsol": 8.18, "PBEsol on the mesh": 8.05}, "axial_b_MHz": {"HSE06": 0.21, "DD-PBE0": 0.18, "r²SCAN": 0.18, "PBEsol": 0.12, "PBEsol on the mesh": 0.11}, "principal_values_in_HSE06_MHz": [11.3, 10.8, 10.5], "axis_of_b_in_HSE06": "0.09 1.00 -0.02"}, {"nucleus": "²⁹Si", "count": 2, "place_Å": "-3.72 0.37 0.28", "from_the_nearest_atom_with_the_most_spin_Å": 1.85, "neighbours": "4 C at 1.85 to 1.89 Å", "spin_on_each_atom": {"HSE06": 0.012, "DD-PBE0": 0.013, "r²SCAN": 0.008, "PBEsol": 0.017, "PBEsol on the mesh": 0.017}, "spin_in_its_sphere_in_HSE06": {"s": -0.004, "p": -0.008, "d": 0.012}, "isotropic_a_MHz": {"HSE06": 11.0, "DD-PBE0": 10.0, "r²SCAN": 10.9, "PBEsol": 8.21, "PBEsol on the mesh": 7.81}, "axial_b_MHz": {"HSE06": 0.18, "DD-PBE0": 0.15, "r²SCAN": 0.15, "PBEsol": 0.06, "PBEsol on the mesh": 0.05}, "principal_values_in_HSE06_MHz": [11.3, 10.9, 10.6]}, {"nucleus": "²⁹Si", "count": 2, "place_Å": "-2.19 -0.54 2.79", "from_the_nearest_atom_with_the_most_spin_Å": 1.85, "neighbours": "4 C at 1.85 to 1.90 Å", "spin_on_each_atom": {"HSE06": 0.012, "DD-PBE0": 0.013, "r²SCAN": 0.008, "PBEsol": 0.016, "PBEsol on the mesh": 0.016}, "spin_in_its_sphere_in_HSE06": {"s": -0.004, "p": -0.008, "d": 0.011}, "isotropic_a_MHz": {"HSE06": 10.8, "DD-PBE0": 9.93, "r²SCAN": 11.0, "PBEsol": 8.2, "PBEsol on the mesh": 8.25}, "axial_b_MHz": {"HSE06": -0.17, "DD-PBE0": -0.17, "r²SCAN": -0.11, "PBEsol": -0.14, "PBEsol on the mesh": -0.16}, "principal_values_in_HSE06_MHz": [11.1, 10.8, 10.5]}, {"nucleus": "¹³C", "count": 2, "place_Å": "-5.27 -0.52 -0.36", "from_the_nearest_atom_with_the_most_spin_Å": 2.91, "neighbours": "4 Si at 1.88 to 1.89 Å", "spin_on_each_atom": {"HSE06": 0.047, "DD-PBE0": 0.05, "r²SCAN": 0.05, "PBEsol": 0.056, "PBEsol on the mesh": 0.051}, "spin_in_its_sphere_in_HSE06": {"s": 0.004, "p": 0.027}, "isotropic_a_MHz": {"HSE06": 6.41, "DD-PBE0": 6.08, "r²SCAN": 7.57, "PBEsol": 5.51, "PBEsol on the mesh": 6.04}, "core's_part_of_a_in_HSE06_MHz": -1.76, "axial_b_MHz": {"HSE06": 1.78, "DD-PBE0": 1.86, "r²SCAN": 1.91, "PBEsol": 2.01, "PBEsol on the mesh": 1.79}, "principal_values_in_HSE06_MHz": [9.97, 4.68, 4.57], "axis_of_b_in_HSE06": "0.97 0.21 0.14"}, {"nucleus": "¹³C", "count": 2, "place_Å": "-0.64 2.15 4.69", "from_the_nearest_atom_with_the_most_spin_Å": 2.91, "neighbours": "4 Si at 1.88 to 1.90 Å", "spin_on_each_atom": {"HSE06": 0.039, "DD-PBE0": 0.041, "r²SCAN": 0.041, "PBEsol": 0.045, "PBEsol on the mesh": 0.046}, "spin_in_its_sphere_in_HSE06": {"s": 0.003, "p": 0.021}, "isotropic_a_MHz": {"HSE06": 6.29, "DD-PBE0": 5.99, "r²SCAN": 7.11, "PBEsol": 5.39, "PBEsol on the mesh": 5.25}, "core's_part_of_a_in_HSE06_MHz": -1.35, "axial_b_MHz": {"HSE06": 1.46, "DD-PBE0": 1.51, "r²SCAN": 1.56, "PBEsol": 1.63, "PBEsol on the mesh": 1.65}, "principal_values_in_HSE06_MHz": [9.2, 4.87, 4.79], "axis_of_b_in_HSE06": "0.00 0.33 0.94"}], "zero_field_splitting": {"about": "It's for H = D(Sz² − S(S+1)/3) + E(Sx² − Sy²), and has only the electrons' magnetic dipole interaction, in one spin-polarised determinant. That leaves out spin–orbit coupling, which matters beside heavier atoms, or where two spins share one atom or a diatomic. It isn't corrected for spin contamination, which can change it by tens of per cent. A D or an E under about 150 MHz can be wholly the supercell's, and where E is near D/3, D's sign means little. Unless symmetry makes it zero, a small E beside a large D is rough, and is given only as a bound. It missed its check against 8 measured centres in diamond, SiC and h-BN: HSE06's median error in D's size was 42%, with 6 too large, and PBEsol's was 23%.", "D_MHz": {"HSE06": 1197, "DD-PBE0": 1114, "r²SCAN": 1239, "PBEsol": 931}, "size_of_E_MHz": {"HSE06": 3, "DD-PBE0": 3, "r²SCAN": 7, "PBEsol": 11}, "axis_in_HSE06": "0.82 -0.47 -0.34"}, "agreement_between_methods": {"about": "Each is against HSE06. The overlap is 1 − Σ|s − s′|/Σ(|s| + |s′|) over all atoms, and is 1 where their spins are the same. The counts and the mean are over the shells above that have a principal value of 5 MHz or more in HSE06, and the mean is of the changes' sizes, in the principal value whose axis lies nearest to that of HSE06's largest.", "DD-PBE0": {"overlap_of_the_atoms'_spins": 0.98, "shells_with_the_same_sign_of_a": "8 of 8", "same_strongest_shell": true, "mean_change_in_the_largest_principal_value_percent": 6}, "r²SCAN": {"overlap_of_the_atoms'_spins": 0.98, "shells_with_the_same_sign_of_a": "8 of 8", "same_strongest_shell": true, "mean_change_in_the_largest_principal_value_percent": 7}, "PBEsol": {"overlap_of_the_atoms'_spins": 0.92, "shells_with_the_same_sign_of_a": "8 of 8", "same_strongest_shell": true, "mean_change_in_the_largest_principal_value_percent": 16}}, "host_crystal": {"space_group": "P6_3mc", "primitive_cell_Å": ["3.0779 0.0000 0.0000", "-1.5390 2.6655 0.0000", "0.0000 0.0000 10.0772"], "supercell_matrix": [[0, 4, 0], [2, -1, -1], [-5, -2, 0]], "nearest_image_Å": 12.3}, "run_times": ["a rough start in PBEsol or PBEsol+U, an HSE06 relaxation, and the couplings in HSE06 and then in the three other methods, and in PBEsol on a mesh, in VASP (159 atoms): 2,888 s on 16 vCPUs (Intel Xeon).", "a rough start in PBEsol or PBEsol+U and an HSE06 relaxation of the other state, in VASP (159 atoms): 1,790 s on 16 vCPUs (Intel Xeon)."]}